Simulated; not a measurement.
{"formula": "CaIr2Si2", "space_group": "P4/nmm", "property": "band gap", "method": {"name": "HSE06, without phonons or spin–orbit coupling", "program": "dft", "known_error": "In our tests HSE06 closed several narrow gaps, of up to 0.3 eV, and an optical one of 0.75 eV. A zero can also be false where the real crystal has a lower symmetry."}, "values": {"band_gap_eV": 0.0, "band_gap_with_spin_orbit_eV": null}, "structure": {"origin_choice": 2, "cell": {"a": 4.104, "c": 9.933}, "sites": [["Ca", "2c", 0.25, 0.25, 0.251], ["Ir", "2a", 0.75, 0.25, 0], ["Ir", "2c", 0.25, 0.25, 0.6284], ["Si", "2b", 0.75, 0.25, 0.5], ["Si", "2c", 0.25, 0.25, 0.8737]], "relaxed_in": "r²SCAN", "starting_structure": "a calculated one, made by putting other elements into a structure from the Materials Project or the Crystallography Open Database and relaxing it with the learned potential PET-OMat"}, "ground_state": {"method": "r²SCAN", "program": "dft", "energy_above_hull_meV_per_atom": 53, "band_gap_eV": 0.0, "band_gap_with_spin_orbit_eV": 0.0, "magnetic_order": "none"}, "notes_on_the_results": {"notes": ["HSE06 with spin–orbit coupling wasn't run, since so plain a metal would have no gap with it either.", "The remaining notes are on the crystal's structure and ground state.", "The crystal lies 53 meV per atom above another structure of this formula, one built by analogy with a form of CaRh₂Si₂, in space group I4/mmm."]}, "run_times": {"this_property": ["HSE06 single point with band energies (10 atoms, 147 k-points, bands at 12 k-points): 28 s on 16 vCPUs (AMD EPYC)."]}}